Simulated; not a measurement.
{"formula": "Ni0.375Zn0.625TiO3", "space_group": "R-3", "property": "random alloy", "of": {"alloy": "Ni1-xZnxTiO3", "x": 0.625}, "method": {"name": "r²SCAN+U (U = 2.4 eV on Ni and 1.4 eV on Ti) on a special quasirandom cell of 80 atoms, at 0 K and without the entropy of mixing; the gap is HSE06's without spin–orbit coupling, from that cell's highest filled level to its lowest empty one", "program": "The DFT code, and icet 4.0 for the arrangement", "known_error": "In our tests on 44 magnetic insulators of 3d metals, HSE06 missed the measured gap, mostly an edge of absorption, by 0.7 eV on average, and was usually too wide."}, "notes": ["The gap is that of one small arrangement, whose outermost levels may lie on a few atoms, so it can differ in a larger cell.", "r²SCAN+U can choose the wrong magnetic order for an end member, or give one to a crystal that really has none.", "The distances are means over each shared site's 6 nearest atoms.", "The formation energy is relative to Ni's fitted energy, hcp Zn, Ti's fitted energy and O₂'s fitted energy.", "The TiO₂ on the hull lies 8 meV per atom below its usual form, which is in space group P4_2/mnm (COD 9001681)."], "values": {"band_gap_eV": 4.42, "mixing_energy_meV_per_atom": 0.6, "interaction_parameter_eV_per_shared_site": 0.014, "formation_energy_eV_per_atom": -2.596, "net_spin_moment_μB_per_atom": 0.0, "mean_sizes_of_spin_moments_in_atomic_spheres_μB": {"Ni": 1.7}, "density_g_per_cm3": 5.14, "volume_Å3_per_atom": 10.25, "volume_above_vegards_law_percent": 0.0, "mean_nearest_neighbour_distances_Å": {"Ni–O": 2.09, "Zn–O": 2.12}}, "structure": {"cell": {"a": 5.066, "c": 13.837}, "sites": [[{"Ni": 0.375, "Zn": 0.625}, "6c", 0, 0, 0.143], ["Ti", "6c", 0, 0, 0.3545], ["O", "18f", 0.0185, 0.7031, 0.2539]], "relaxed_in": "r²SCAN+U", "starting_structure": "one between the relaxed NiTiO3 and ZnTiO3, both begun in the structure of NiTiO3, which is a measured one from the Crystallography Open Database"}, "ground_state": {"method": "r²SCAN+U", "program": "dft", "energy_above_hull_meV_per_atom": 19}, "notes_on_the_results": {"notes": ["Among measured and predicted phases the hull is of ZnNiTiO4 (P4_122), Zn2Ti3O8 (P4_332) and TiO2 (I4_1/amd), and lies 18 meV per atom below the end members in this structure, from which the mixing energy is taken.", "The cell's spins were started in the antiferromagnetic order that was found for NiTiO3. No other start was tried, so a lower state may exist, and a real alloy's spins may be disordered. The mixing energy is taken from each end member's own lowest state, which for ZnTiO3 has no moments.", "The search for the arrangement kept half of the Zn atoms on the sites of each direction of spin, as a random alloy has them on average.", "The structure is the supercell's average, in NiTiO3's symmetry, and the atoms lie up to 0.09 Å from its sites. A learned potential took the relaxation's first steps, and DFT finished it."]}, "run_times": {"this_property": ["r²SCAN+U single point, 8 runs: from 5 s (10 atoms, 98 k-points, spin-polarised) to 11 s (20 atoms, 49 k-points, spin-polarised, light settings) on 4 vCPUs, summing to 67 s.", "r²SCAN+U single point, 8 runs (spin-polarised): from 6 s (20 atoms, 64 k-points, light settings) to 3.4 min (80 atoms, 48 k-points) on 16 vCPUs, summing to 4.3 min.", "r²SCAN+U relaxation (10 atoms, 98 k-points, spin-polarised, 7 steps): 17 s on 4 vCPUs (Intel Xeon Platinum 8488C).", "r²SCAN+U relaxation (80 atoms, 3×3×3 k-mesh, spin-polarised, 5 steps): 9.3 min on 16 vCPUs (Intel Xeon).", "r²SCAN+U single point with band energies, 3 runs (spin-polarised): from 12 s (20 atoms, 256 k-points, bands at 46 k-points) to 11 min (80 atoms, 48 k-points, bands at 7 k-points) on 16 vCPUs, summing to 18 min.", "r²SCAN+U single point with band energies, 2 runs (20 atoms, 256 k-points, spin-polarised): 3 s (bands at 31 k-points) and 3 s (bands at 30 k-points) on one H100 GPU.", "The learned potential PET-MAD, first guess at the structure, which DFT may not use (10 atoms): 7 s on 4 vCPUs (AMD EPYC).", "r²SCAN+U single point, 2 runs (10 atoms): 12 s (98 k-points, spin-polarised) and 14 s (432 k-points) on 4 vCPUs (Intel Xeon).", "r²SCAN+U relaxation (10 atoms, 98 k-points, 6 steps): 14 s on 4 vCPUs (Intel Xeon).", "r²SCAN+U single point with band energies, 3 runs (10 atoms, 432 k-points): from 15 s (bands at 91 k-points) to 20 s (bands at 45 k-points) on 4 vCPUs (Intel Xeon), summing to 53 s.", "The learned potential PET-OMat, relaxations of the shaken end members, with the choice of their supercell (80 atoms): 31 s on 4 vCPUs (AMD EPYC).", "icet and the learned potential PET-OMat, search for a special quasirandom structure, and its relaxation to start DFT from, 2 runs (80 atoms): 23 to 28 s each on 4 vCPUs (AMD EPYC).", "HSE06 single point with band energies (80 atoms, 8 k-points, bands at 1 k-point, spin-polarised): 3.4 min on 32 vCPUs (Intel Xeon).", "Together these used 11 vCPU-hours and 6 s of an H100.", "Its runs, timed or not, include those on its pure end members."]}}